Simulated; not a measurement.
{"reaction": "WO2(NMe2)2 → WO2H(NMe2) + MeN=CH2", "what": "β-Hydride elimination from NMe2 in bis(dimethylamido)dioxotungsten, in the gas", "ligands": {"NMe2": "dimethylamido"}, "about": "Each species is calculated as one uncharged molecule in vacuum, in its lowest form found, whatever its form in a real solid, liquid or vapour. Molecules are chosen to fill series, and some have never been made.", "series": ["β-Hydride elimination from NMe2 in MO2(NMe2)2, in the gas", "β-Hydride elimination from X in WO2X2, in the gas"], "method": {"program": "The DFT code, in Gaussian basis sets, with all electrons and scalar relativity (X2C).", "structures": "Shapes, conformers and spins were searched with the learned potential OrbMol-v2. The lowest few of each spin were then relaxed in PBE0-D3(BJ), which also gave the harmonic vibrations. That used x2c-TZVPPall on C and H, and the energies' basis on other atoms.", "energies": "Single points on those structures, each with a search for lower electronic states, in x2c-TZVPPall (quadruple zeta from K on) with added diffuse functions, and with no counterpoise correction. Open shells are unrestricted, and so is a singlet where that lowers it. Each species has the spin that is lowest in ωB97M-V, which is the main method. ωB97M(2) is a double hybrid.", "CCSD(T)": "On restricted Hartree–Fock orbitals, in x2c-TZVPPall, plus MP2's change on going to x2c-QZVPPall with added diffuse functions. Hf to Hg instead have cc-pwCVTZ-PP and cc-pwCVQZ-PP, with core potentials. The valence is correlated, with any shells just under it, and the rest is frozen. It isn't extrapolated to a complete basis.", "thermal_terms": "An ideal gas at 1 bar, of rigid rotors with PBE0-D3(BJ)'s unscaled harmonic vibrations. The entropy of modes under about 100 cm⁻¹ is damped by Grimme's formula. Only one conformer counts, so entropies and free energies of floppy molecules are rough. All the methods share these terms, and the spin–orbit shift.", "charges_and_bond_orders": "Intrinsic charges and spin populations come from the DFT code's own form of intrinsic atomic orbitals, and bond orders are Wiberg–Mayer indices in similar orbitals.", "spin_orbit_coupling": "Its shift is that of self-consistent two-component PBE0, in a triple-zeta basis with spin–orbit core potentials on heavy atoms. A light degenerate radical has its first-order lowering instead, and a free F, Cl or Br atom has its hydride's shift plus that lowering (an atom's from the DFT code's built-in PBE atom)."}, "check_against_measurements": "This kind of step is unchecked, as the check had no such case. On 16 measured enthalpies of reductive elimination (of H2, CH4, SiH4 or a halogen, mostly from groups 13 and 14), ωB97M-V is off by a mean of 11 kJ/mol (3.7%), and passes the marks that were set beforehand.", "check_of_the_search": "Of 139 random reactions that were searched again, with 2.5 times the effort and other random starts, 0 of 263 species and 2 of 32 saddles came out over 4 kJ/mol lower. The largest fall in a barrier was 41 kJ/mol (13%). The reaction enthalpies moved by a mean of 0.1 kJ/mol (0.04%). That leaves out 1 whose repeat hadn't ended.", "products_less_reactants": {"enthalpy_at_298_K_kJ_per_mol": {"ωB97M-V": 168.3, "PBE0-D3(BJ)": 185.1, "r²SCAN-D4": 181.9, "ωB97M(2)": 174.0, "CCSD(T)": 170.0}, "agreement": "The 5 values agree on its sign. They span 17 kJ/mol, or 10% of ωB97M-V's.", "its_parts_kJ_per_mol": {"ωB97M-V electronic energy": 185.2, "spin–orbit shift": -0.3, "PBE0-D3(BJ) zero-point energy": -16.4, "heating to 298 K": -0.2}, "PBE0-D3(BJ)_entropy_at_298_K_J_per_mol_K": 175, "ωB97M-V_Gibbs_energy_at_1_bar_kJ_per_mol": {"298 K": 116, "500 K": 79, "700 K": 42}, "D3(BJ)_dispersion's_part_of_PBE0's_value_kJ_per_mol": 14.9}, "barrier": {"path": "One step, in the reactant's spin, in which a hydrogen moves from the ligand's β carbon to the centre, through a four-membered ring. No other mechanism was searched, and one may be faster.", "search": "It's the lowest found in 24 tries with the learned potential OrbMol-v2, refined in PBE0-D3(BJ). Only the potential's own saddle, which lies close by, was followed downhill to both sides.", "check_against_measurements": "This reaction counts as unchecked, as the check had too few cases like it. A check on 9 measured activation energies (of β-hydride elimination from alkyls of B, Al and Ga, and of the decay of SiH4, Si2H6 and GeH4) missed its marks, as only 5 gave a saddle in PBE0. With ωB97M-V added for such saddles, 9 of the same cases give one, and ωB97M-V is off by a mean of 10 kJ/mol (6.3%), and most on Si2H6, whose saddle lies under its products. Its changes between like molecules are 83% off, and too few are clear for a verdict.", "from_the_separate_reactants_to_the_saddle_without_tunnelling": {"enthalpy_at_298_K_kJ_per_mol": {"ωB97M-V": 214.7, "PBE0-D3(BJ)": 215.2, "r²SCAN-D4": 202.6, "ωB97M(2)": 209.7, "CCSD(T)": 209.3}, "agreement": "The 5 values agree on its sign. They span 13 kJ/mol, or 6% of ωB97M-V's.", "its_parts_kJ_per_mol": {"ωB97M-V electronic energy": 229.3, "spin–orbit shift": 0.4, "PBE0-D3(BJ) zero-point energy": -12.6, "heating to 298 K": -2.4}, "PBE0-D3(BJ)_entropy_at_298_K_J_per_mol_K": -6, "ωB97M-V_Gibbs_energy_at_1_bar_kJ_per_mol": {"298 K": 217, "500 K": 218, "700 K": 219}, "D3(BJ)_dispersion's_part_of_PBE0's_value_kJ_per_mol": -0.8}, "saddle_in_PBE0-D3(BJ)": {"imaginary_wavenumber_cm⁻¹": 254, "breaking": [{"bond": "C–H", "length_Å": 1.777, "order": 0.26}, {"bond": "W–N", "length_Å": 2.254, "order": 0.36}], "forming": [{"bond": "W–H", "length_Å": 1.815, "order": 0.47}], "moving_hydrogen's_intrinsic_charge_e": -0.22, "centre's_intrinsic_charge_e": 1.66, "atoms_Å": "W 0.000 0.000 0.000; O 1.026 -0.386 1.316; O 0.419 1.301 -1.044; C -2.079 0.447 1.326; N -1.263 1.454 1.172; C -1.766 2.581 0.404; H -1.685 -0.674 0.005; H -3.120 0.470 0.991; H -1.831 -0.315 2.060; H -2.308 2.268 -0.497; H -2.441 3.168 1.032; H -0.932 3.205 0.096; C 0.605 -2.839 -0.689; N 0.370 -1.500 -1.180; C 0.104 -1.457 -2.599; H 1.387 -3.318 -1.288; H 0.931 -2.809 0.350; H -0.297 -3.461 -0.758; H 0.084 -0.426 -2.948; H 0.893 -1.995 -3.137; H -0.854 -1.933 -2.849"}}, "rates": {"method": "Transition-state theory for this one path, with no tunnelling or recrossing. It's capped where the step or its reverse would outrun the collisions of hard spheres 5 Å across. It's the forward rate alone, in the high-pressure limit, so a small molecule at a reactor's pressure can be far slower, and a surface far faster. The rates aren't checked against measurements, and an error of 10 kJ/mol changes one 8-fold at 300 °C. The methods share their entropies, whose error can be tenfold too, and isn't in the spread.", "200 °C": {"log10_of_the_rate_per_s": {"ωB97M-V": -11.0, "PBE0-D3(BJ)": -11.1, "r²SCAN-D4": -9.7, "ωB97M(2)": -10.4, "CCSD(T)": -10.4}, "spread_across_methods_in_powers_of_ten": 1.4, "in_ωB97M-V": {"set_by": "the saddle", "ΔH_kJ_per_mol": 214, "log10_of_the_prefactor_of_exp(−ΔH/RT)_per_s": 12.6}}, "300 °C": {"log10_of_the_rate_per_s": {"ωB97M-V": -6.8, "PBE0-D3(BJ)": -6.8, "r²SCAN-D4": -5.7, "ωB97M(2)": -6.3, "CCSD(T)": -6.3}, "spread_across_methods_in_powers_of_ten": 1.2, "in_ωB97M-V": {"set_by": "the saddle", "ΔH_kJ_per_mol": 214, "log10_of_the_prefactor_of_exp(−ΔH/RT)_per_s": 12.7}}, "400 °C": {"log10_of_the_rate_per_s": {"ωB97M-V": -3.8, "PBE0-D3(BJ)": -3.8, "r²SCAN-D4": -2.9, "ωB97M(2)": -3.4, "CCSD(T)": -3.4}, "spread_across_methods_in_powers_of_ten": 1.0, "in_ωB97M-V": {"set_by": "the saddle", "ΔH_kJ_per_mol": 214, "log10_of_the_prefactor_of_exp(−ΔH/RT)_per_s": 12.8}}}, "species": [{"species": "WO2(NMe2)2", "name": "bis(dimethylamido)dioxotungsten", "formula": "C4H12N2O2W", "spin": "singlet", "starts_relaxed": {"by the learned potential": 32, "by DFT, until clearly higher": 1}, "in_PBE0-D3(BJ)": {"bonds_to_the_centre": [{"ligand": "O", "count": 2, "distances_Å": {"W–O": 1.712}, "bond_order": 1.72, "relaxed_force_constant_N_per_m": 832, "ligand's_intrinsic_charge_e": -0.65}, {"ligand": "NMe2", "count": 2, "distances_Å": {"W–N": 1.936}, "bond_order": 0.94, "relaxed_force_constant_N_per_m": 415, "ligand's_intrinsic_charge_e": -0.23}], "angles_degrees": {"N–W–N": [110], "N–W–O": [108], "O–W–O": [115]}, "centre's_charge_e": {"intrinsic": 1.77, "Bader": 2.78}, "dipole_moment_D": 5.03, "highest_filled_level_eV": -6.64, "orbital_gap_eV": 5.77, "zero_point_energy_kJ_per_mol": 448.4, "entropy_at_298_K_J_per_mol_K": 463, "strongest_harmonic_infrared_bands_[cm⁻¹,km/mol]": [[979, 195], [1006, 404], [1306, 86], [3003, 308], [3051, 112]], "atoms_Å": "W 0.000 0.000 0.000; O 0.788 -0.668 1.366; O 0.839 1.276 -0.775; C -2.446 0.150 1.712; N -1.713 0.686 0.586; C -2.411 1.758 -0.092; H -1.855 -0.602 2.234; H -3.387 -0.310 1.387; H -2.689 0.948 2.424; H -3.350 1.401 -0.532; H -2.653 2.561 0.613; H -1.795 2.178 -0.886; C -0.403 -2.808 -0.928; N -0.245 -1.418 -1.296; C -0.338 -1.189 -2.721; H 0.332 -3.428 -1.454; H -0.257 -2.944 0.143; H -1.403 -3.175 -1.192; H -0.142 -0.143 -2.958; H 0.398 -1.803 -3.255; H -1.333 -1.452 -3.099"}}, {"species": "WO2H(NMe2)", "name": "(dimethylamido)hydridodioxotungsten", "formula": "C2H7NO2W", "spin": "singlet", "starts_relaxed": {"by the learned potential": 24, "by DFT, until clearly higher": 1}, "in_PBE0-D3(BJ)": {"bonds_to_the_centre": [{"ligand": "O", "count": 2, "distances_Å": {"W–O": 1.704}, "bond_order": 1.77, "relaxed_force_constant_N_per_m": 868, "ligand's_intrinsic_charge_e": -0.62}, {"ligand": "H", "count": 1, "distances_Å": {"W–H": 1.72}, "bond_order": 0.78, "relaxed_force_constant_N_per_m": 232, "ligand's_intrinsic_charge_e": -0.26}, {"ligand": "NMe2", "count": 1, "distances_Å": {"W–N": 1.914}, "bond_order": 1.06, "relaxed_force_constant_N_per_m": 442, "ligand's_intrinsic_charge_e": -0.14}], "angles_degrees": {"H–W–N": [105], "H–W–O": [105], "N–W–O": [113], "O–W–O": [114]}, "centre's_charge_e": {"intrinsic": 1.63, "Bader": 2.6}, "dipole_moment_D": 5.48, "highest_filled_level_eV": -8.06, "orbital_gap_eV": 6.27, "zero_point_energy_kJ_per_mol": 252.8, "entropy_at_298_K_J_per_mol_K": 379, "strongest_harmonic_infrared_bands_[cm⁻¹,km/mol]": [[1003, 344], [1052, 54], [2012, 89], [3025, 82], [3085, 31]], "atoms_Å": "W 0.000 0.000 0.000; O -0.239 1.004 -1.356; O 1.011 -1.340 -0.296; H 0.844 0.968 1.143; C -2.873 0.264 0.703; N -1.637 -0.481 0.868; C -1.817 -1.727 1.592; H -3.272 0.544 1.682; H -3.622 -0.346 0.188; H -2.702 1.171 0.124; H -0.877 -2.273 1.661; H -2.553 -2.361 1.087; H -2.177 -1.521 2.604"}}, {"species": "MeN=CH2", "name": "N-methylmethanimine", "formula": "C2H5N", "smiles": "C=NC", "spin": "singlet"}], "run_times": ["search over shapes, conformers and spins, with the learned potential OrbMol-v2, 3 runs (8 to 21 atoms): 23 to 136 s each on 4 vCPUs (AMD EPYC).", "PBE0-D3(BJ) relaxations and vibrations, in the DFT code, 2 runs (13 to 21 atoms): 201 to 473 s each on 8 vCPUs (AMD EPYC).", "single points in four functionals, with PBE0's charges and bond orders, in the DFT code, 3 runs (13 to 21 atoms): 122 to 238 s each on 8 vCPUs (AMD EPYC).", "PBE0-D3(BJ) relaxations and vibrations, in the DFT code (8 atoms): 34 s on 4 vCPUs (AMD EPYC).", "single points in four functionals, with PBE0's charges and bond orders, in the DFT code (8 atoms): 23 s on 4 vCPUs (AMD EPYC).", "PBE0 single points without and with spin–orbit coupling, in the DFT code, 2 runs (21 atoms): 16 to 21 s each on 8 vCPUs (AMD EPYC).", "CCSD(T) in a triple-zeta basis, and MP2 in a quadruple-zeta one, in the DFT code, 2 runs (21 atoms): 696 to 731 s each on 32 vCPUs (AMD EPYC).", "PBE0 single points without and with spin–orbit coupling, in the DFT code, 2 runs (8 to 13 atoms): 4 to 15 s each on 4 vCPUs (AMD EPYC).", "CCSD(T) in a triple-zeta basis, and MP2 in a quadruple-zeta one, in the DFT code (13 atoms): 189 s on 16 vCPUs (AMD EPYC).", "CCSD(T) in a triple-zeta basis, and MP2 in a quadruple-zeta one, in the DFT code (8 atoms): 6 s on 8 vCPUs (AMD EPYC).", "search for the saddle point, with the learned potential OrbMol-v2 (21 atoms): 422 s on 4 vCPUs (AMD EPYC).", "PBE0-D3(BJ) saddle search and vibrations, in the DFT code (21 atoms): 318 s on 8 vCPUs (AMD EPYC)."]}